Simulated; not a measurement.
{"formula": "La3BeAlS7", "space_group": "P6_3", "property": "surface energy and band edges", "of": {"face": "(1 0 -1 0)", "termination": "half a plane of Al, with S at 0.69 Å beneath it as cut"}, "method": {"name": "r²SCAN on a slab, with HSE06 for the band edges that are marked so", "program": "dft", "known_error": "In our tests on ten faces, ionisation energies were on average 0.4 eV off in HSE06 and 0.8 in r²SCAN, and up to 1.1 and 1.7 too low (MgO), and seven faces' affinities 0.3 and 0.4 eV off on average, and up to 0.9 and 1.2; the surface energy is untested."}, "notes": ["The cut leaves half of one plane on each side, and a face that ends in a whole plane can have very different values.", "The cut breaks 9.8 Al–S (2.41 to 2.46 Å) and 9.8 La–S (2.97 to 3.06 Å) bonds per nm², for the two new faces together.", "The slab is bare and stoichiometric. A learned potential (PET-OMat) chose its cut and starting positions, from which r²SCAN relaxed it, with its middle held. A reconstruction may have been missed.", "The remaining notes are on the crystal's structure and ground state.", "The gap in r²SCAN is typically 20 to 30% too narrow, by our tests."], "structure": {"cell": {"a": 10.198, "c": 5.989}, "sites": [["La", "6c", 0.1411, 0.3916, 0], ["Be", "2b", "1/3", "2/3", 0.4126], ["Al", "2a", 0, 0, 0.2956], ["S", "2b", "1/3", "2/3", 0.7633], ["S", "6c", 0.0785, 0.2153, 0.5527], ["S", "6c", 0.1125, 0.5925, 0.2845]], "relaxed_in": "r²SCAN", "starting_structure": "a calculated one from the Materials Project", "slab": {"atoms": 72, "thickness_A": 26.5, "surface_cell": {"a": 5.99, "b": 10.2, "gamma": 90.0}}}, "values": {"surface_energy_J_per_m2": 0.7, "ionisation_energy_eV": 5.43, "electron_affinity_eV": 2.9, "ionisation_energy_hse06_eV": 5.73, "electron_affinity_hse06_eV": 2.72, "gap_at_face_eV": 2.53, "tensile_surface_stress_averaged_over_directions_N_per_m": 0.0, "outer_atoms_move_out_from_slab_middle_A": {"Al": -0.67}}, "ground_state": {"method": "r²SCAN", "program": "dft", "energy_above_hull_meV_per_atom": 66, "magnetic_order": "none"}, "notes_on_the_results": {"notes": ["The remaining notes are on the crystal's structure and ground state.", "The crystal lies 66 meV per atom above another structure of this formula, one from the Materials Project in space group P6_3 too but with its atoms arranged differently."]}, "run_times": {"this_property": ["The learned potential PET-OMat, first guess at the structure, which DFT may not use (24 atoms): 8 s on 4 vCPUs (Intel Xeon).", "The learned potential PET-OMat, screening and relaxations of candidate slabs, 6 runs: from 1.7 min (at most 128 atoms, 1 face) to 5.7 min (at most 128 atoms, 13 faces) on 16 vCPUs, summing to 15 min.", "r²SCAN single point, 19 runs: from 10 s (24 atoms, 36 k-points) to 18 min (120 atoms, 30 k-points, cell with vacuum) on 16 vCPUs, summing to 71 min.", "r²SCAN single point (24 atoms, 20 k-points): 38 s on 4 vCPUs (Intel Xeon).", "r²SCAN single point, 3 runs (24 atoms): from 22 s (20 k-points) to 56 s (28 k-points) on 4 vCPUs (Intel Xeon), summing to 1.8 min.", "r²SCAN single point (48 atoms, 8 k-points, cell with vacuum): 18 s on 16 vCPUs (AMD EPYC).", "r²SCAN relaxation in a fixed cell (48 atoms, 6 k-points, cell with vacuum, 5 steps): 1.9 min on 4 vCPUs (Intel Xeon 6975P-C).", "r²SCAN relaxation in a fixed cell (72 atoms, 6 k-points, cell with vacuum, 7 steps): 31 s on 16 vCPUs (AMD EPYC).", "r²SCAN single point with band energies (72 atoms, 8 k-points, bands at 18 k-points, cell with vacuum): 2.4 min on 16 vCPUs (Intel Xeon).", "r²SCAN single point with band energies, 2 runs (24 atoms, bands at 1 k-point): 18 s (36 k-points) and 24 s (16 k-points) on 4 vCPUs.", "HSE06 single point with band energies (24 atoms, 36 k-points, bands at 2 k-points): 28 s on 32 vCPUs (AMD EPYC).", "HSE06 single point (48 atoms, 6 k-points, cell with vacuum): 2.3 min on 16 vCPUs (Intel Xeon).", "Together these used 25 vCPU-hours.", "These runs were for 7 cuts of its faces together."]}}